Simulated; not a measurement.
{"material": "amorphous Ga₀.₈Ta₀.₂O₁.₇ on GaN", "family": "amorphous insulators on GaN and silicon carbide", "design": {"channel": "GaN", "host": "Ga", "guest": "Ta", "share": 0.2, "nitrogen": 0}, "what": "one periodic stack of amorphous Ga₀.₈Ta₀.₂O₁.₇ and GaN(0001), with two interfaces", "formula": "Ga155Ta9H18N120O84", "method": "Quenched from the melt with the learned potential PET-MAD, and partly relaxed in r²SCAN with the channel's inner planes held. The barriers use this stack's line-up, HSE06 edges for the channel, and dielectric-dependent PBE0 edges for the vibrating glass. The channel is two mirrored halves, whose backs are capped with hydrogen and face each other across a gap.", "check_against_measurements": {"summary": "Barriers for holes were compared with 18 photoemission values from three groups, mostly of simple oxides on GaN. A change of insulator within one group's values was 0.63 eV off, against 1.03 eV for predicting no change, but among the metal oxides alone it was hardly better than predicting no change. Barriers for electrons failed the same check (1.6 eV off, no better than no change), and oxynitrides, the interface's own dipole and the other properties are unchecked.", "properties": {"barrier for holes": {"bar": "missed, with an error in a change of 0.63 eV, where 0.5 was allowed and predicting no change gives 1.03", "least_change_taken_as_resolved": "0.65 eV"}}, "failed": {"barrier for electrons": "an error in a change of 1.63 eV, against a bar of 0.50 and 1.60 for predicting no change"}}, "known_limit": "Against 12 measured cases on GaN and SiC, ten of this method's conduction edges were within about 0.8 eV, as often high as low. MgO's was about 3 eV too low, and that of an oxide of Al and Ti 1.5 eV too high. So a change in the barrier for electrons between insulators was no better than predicting none.", "caveats": ["By our own rule, a cell is partly crystallised if its cations' strongest Bragg peak is over half a perfect crystal's. Glassy ones have 0.15 to 0.4 of it, and some lie between.", "The hybrid's gaps of these glasses can miss those of real films by about 2 eV either way. Silica's is 9.9 eV against a measured 8.9 (Afanas'ev and Stesmans, 2000), and MgO's barriers on GaN are 2.3 eV for holes and 0.1 for electrons, against a measured 1.2 and 2.8 (Supardan and colleagues, 2019)."], "against_photoemission": "This very pair wasn't compared. In the check's Ga₂O₃ on GaN, the insulator's conduction edge over the channel's valence edge is 0.38 eV below one group's measured value, and the barrier for holes is within 0.1 eV of one group's measured value. This design may miss by another amount.", "quench_ps": 13.8, "partly_crystallised": false, "strongest_bragg_peak_of_the_cations": 0.362, "barriers_ev": {"electrons": 1.0, "holes": 1.319}, "r2scan_gap_at_one_k_point_ev": 2.216, "largest_force_left_ev_angstrom": 0.079, "structure_from_learned_potential": {"lattice_angstrom": [[9.567, 5.524, 0.0], [-9.567, 5.524, 0.0], [0.0, 0.0, 45.625]], "sites_fractional": [["Ga", 0.0057, 0.5045, 0.6139], ["Ga", 0.1682, 0.8385, 0.6128], ["Ga", 0.9986, 0.0026, 0.6163], ["Ga", 0.1697, 0.3381, 0.6145], ["Ga", 0.3375, 0.6736, 0.6165], ["Ga", 0.3404, 0.1705, 0.6162], ["Ga", 0.5064, 0.5047, 0.6162], ["Ga", 0.6656, 0.8353, 0.6145], ["Ga", 0.5043, 0.0026, 0.6127], ["Ga", 0.6714, 0.342, 0.6127], ["Ga", 0.8371, 0.6714, 0.6138], ["Ga", 0.8396, 0.1753, 0.6127], ["N", 0.1711, 0.6717, 0.6007], ["N", 0.3373, 0.0048, 0.6006], ["N", 0.1705, 0.1689, 0.6028], ["N", 0.3387, 0.5058, 0.6026], ["N", 0.5006, 0.8348, 0.5999], ["N", 0.5013, 0.3369, 0.6007], ["N", 0.6695, 0.6705, 0.6006], ["N", 0.8337, 0.0038, 0.6012], ["N", 0.6704, 0.173, 0.6], ["N", 0.8398, 0.5063, 0.6001], ["N", 0.0017, 0.8393, 0.6003], ["N", 0.0057, 0.3396, 0.5993], ["Ga", 0.1678, 0.6672, 0.5581], ["Ga", 0.3339, 0.0011, 0.5578], ["Ga", 0.1671, 0.1665, 0.559], ["Ga", 0.3346, 0.5014, 0.5589], ["Ga", 0.4998, 0.8328, 0.5577], ["Ga", 0.4995, 0.3337, 0.5581], ["Ga", 0.6667, 0.6668, 0.5581], ["Ga", 0.8333, 1.0, 0.5582], ["Ga", 0.6672, 0.1675, 0.5575], ["Ga", 0.8346, 0.501, 0.5576], ["Ga", 0.9998, 0.8342, 0.5578], ["Ga", 0.0009, 0.3344, 0.5573], ["N", 0.0, 0.5, 0.544], ["N", 0.1667, 0.8333, 0.544], ["N", 0.0, 0.0, 0.544], ["N", 0.1667, 0.3333, 0.544], ["N", 0.3333, 0.6667, 0.544], ["N", 0.3333, 0.1667, 0.544], ["N", 0.5, 0.5, 0.544], ["N", 0.6667, 0.8333, 0.544], ["N", 0.5, 0.0, 0.544], ["N", 0.6667, 0.3333, 0.544], ["N", 0.8333, 0.6667, 0.544], ["N", 0.8333, 0.1667, 0.544], ["Ga", 0.0, 0.5, 0.5011], ["Ga", 0.1667, 0.8333, 0.5011], ["Ga", 0.0, 0.0, 0.5011], ["Ga", 0.1667, 0.3333, 0.5011], ["Ga", 0.3333, 0.6667, 0.5011], ["Ga", 0.3333, 0.1667, 0.5011], ["Ga", 0.5, 0.5, 0.5011], ["Ga", 0.6667, 0.8333, 0.5011], ["Ga", 0.5, 0.0, 0.5011], ["Ga", 0.6667, 0.3333, 0.5011], ["Ga", 0.8333, 0.6667, 0.5011], ["Ga", 0.8333, 0.1667, 0.5011], ["N", 0.1667, 0.6667, 0.4871], ["N", 0.3333, 1.0, 0.4871], ["N", 0.1667, 0.1667, 0.4871], ["N", 0.3333, 0.5, 0.4871], ["N", 0.5, 0.8333, 0.4871], ["N", 0.5, 0.3333, 0.4871], ["N", 0.6667, 0.6667, 0.4871], ["N", 0.8333, 1.0, 0.4871], ["N", 0.6667, 0.1667, 0.4871], ["N", 0.8333, 0.5, 0.4871], ["N", 0.0, 0.8333, 0.4871], ["N", 1.0, 0.3333, 0.4871], ["Ga", 0.1667, 0.6667, 0.4442], ["Ga", 0.3333, 1.0, 0.4442], ["Ga", 0.1667, 0.1667, 0.4442], ["Ga", 0.3333, 0.5, 0.4442], ["Ga", 0.5, 0.8333, 0.4442], ["Ga", 0.5, 0.3333, 0.4442], ["Ga", 0.6667, 0.6667, 0.4442], ["Ga", 0.8333, 1.0, 0.4442], ["Ga", 0.6667, 0.1667, 0.4442], ["Ga", 0.8333, 0.5, 0.4442], ["Ga", 0.0, 0.8333, 0.4442], ["Ga", 1.0, 0.3333, 0.4442], ["N", 0.0, 0.5, 0.4302], ["N", 0.1667, 0.8333, 0.4302], ["N", 0.0, 0.0, 0.4302], ["N", 0.1667, 0.3333, 0.4302], ["N", 0.3333, 0.6667, 0.4302], ["N", 0.3333, 0.1667, 0.4302], ["N", 0.5, 0.5, 0.4302], ["N", 0.6667, 0.8333, 0.4302], ["N", 0.5, 0.0, 0.4302], ["N", 0.6667, 0.3333, 0.4302], ["N", 0.8333, 0.6667, 0.4302], ["N", 0.8333, 0.1667, 0.4302], ["Ga", 0.0, 0.5, 0.3873], ["Ga", 0.1667, 0.8333, 0.3873], ["Ga", 0.0, 0.0, 0.3873], ["Ga", 0.1667, 0.3333, 0.3873], ["Ga", 0.3333, 0.6667, 0.3873], ["Ga", 0.3333, 0.1667, 0.3873], ["Ga", 0.5, 0.5, 0.3873], ["Ga", 0.6667, 0.8333, 0.3873], ["Ga", 0.5, 0.0, 0.3873], ["Ga", 0.6667, 0.3333, 0.3873], ["Ga", 0.8333, 0.6667, 0.3873], ["Ga", 0.8333, 0.1667, 0.3873], ["N", 0.1667, 0.6667, 0.3732], ["N", 0.3333, 1.0, 0.3732], ["N", 0.1667, 0.1667, 0.3732], ["N", 0.3333, 0.5, 0.3732], ["N", 0.5, 0.8333, 0.3732], ["N", 0.5, 0.3333, 0.3732], ["N", 0.6667, 0.6667, 0.3732], ["N", 0.8333, 1.0, 0.3732], ["N", 0.6667, 0.1667, 0.3732], ["N", 0.8333, 0.5, 0.3732], ["N", 0.0, 0.8333, 0.3732], ["N", 1.0, 0.3333, 0.3732], ["H", 0.3333, 1.0, 0.3509], ["H", 0.1667, 0.1667, 0.3509], ["H", 0.3333, 0.5, 0.3509], ["H", 0.5, 0.8333, 0.3509], ["H", 0.6667, 0.6667, 0.3509], ["H", 0.6667, 0.1667, 0.3509], ["H", 0.8333, 0.5, 0.3509], ["H", 0.0, 0.8333, 0.3509], ["H", 1.0, 0.3333, 0.3509], ["Ga", 0.9959, 0.4999, 0.9987], ["Ga", 0.1653, 0.8316, 0.0007], ["Ga", 0.9982, 0.9937, 0.0012], ["Ga", 0.1638, 0.3277, 0.0], ["Ga", 0.3345, 0.6666, 0.9992], ["Ga", 0.3316, 0.1663, 0.0004], ["Ga", 0.497, 0.4957, 0.0018], ["Ga", 0.6645, 0.8378, 0.9972], ["Ga", 0.4979, 0.0007, 0.0005], ["Ga", 0.666, 0.3347, 0.9989], ["Ga", 0.8312, 0.6661, 0.9999], ["Ga", 0.8326, 0.1643, 0.0016], ["N", 0.1661, 0.6636, 0.0131], ["N", 0.3311, 0.9992, 0.0142], ["N", 0.1652, 0.164, 0.015], ["N", 0.3294, 0.4971, 0.0136], ["N", 0.4981, 0.8342, 0.0139], ["N", 0.4995, 0.3298, 0.0149], ["N", 0.6639, 0.6693, 0.0125], ["N", 0.8297, 0.9964, 0.0147], ["N", 0.6661, 0.1676, 0.0136], ["N", 0.8315, 0.4995, 0.0144], ["N", 0.9983, 0.8279, 0.0148], ["N", 1.0, 0.3344, 0.0132], ["Ga", 0.1666, 0.6659, 0.0563], ["Ga", 0.3331, 0.0001, 0.0569], ["Ga", 0.1667, 0.1663, 0.0571], ["Ga", 0.3325, 0.4997, 0.0567], ["Ga", 0.5003, 0.8333, 0.0565], ["Ga", 0.5003, 0.3324, 0.0572], ["Ga", 0.6669, 0.6682, 0.0561], ["Ga", 0.8323, 0.9988, 0.0569], ["Ga", 0.6666, 0.1673, 0.0566], ["Ga", 0.8332, 0.4999, 0.0567], ["Ga", 0.9997, 0.8324, 0.0571], ["Ga", 0.0004, 0.3341, 0.0565], ["N", 0.0, 0.5, 0.071], ["N", 0.1667, 0.8333, 0.071], ["N", 0.0, 0.0, 0.071], ["N", 0.1667, 0.3333, 0.071], ["N", 0.3333, 0.6667, 0.071], ["N", 0.3333, 0.1667, 0.071], ["N", 0.5, 0.5, 0.071], ["N", 0.6667, 0.8333, 0.071], ["N", 0.5, 0.0, 0.071], ["N", 0.6667, 0.3333, 0.071], ["N", 0.8333, 0.6667, 0.071], ["N", 0.8333, 0.1667, 0.071], ["Ga", 0.0, 0.5, 0.1138], ["Ga", 0.1667, 0.8333, 0.1138], ["Ga", 0.0, 0.0, 0.1138], ["Ga", 0.1667, 0.3333, 0.1138], ["Ga", 0.3333, 0.6667, 0.1138], ["Ga", 0.3333, 0.1667, 0.1138], ["Ga", 0.5, 0.5, 0.1138], ["Ga", 0.6667, 0.8333, 0.1138], ["Ga", 0.5, 0.0, 0.1138], ["Ga", 0.6667, 0.3333, 0.1138], ["Ga", 0.8333, 0.6667, 0.1138], ["Ga", 0.8333, 0.1667, 0.1138], ["N", 0.1667, 0.6667, 0.1279], ["N", 0.3333, 1.0, 0.1279], ["N", 0.1667, 0.1667, 0.1279], ["N", 0.3333, 0.5, 0.1279], ["N", 0.5, 0.8333, 0.1279], ["N", 0.5, 0.3333, 0.1279], ["N", 0.6667, 0.6667, 0.1279], ["N", 0.8333, 1.0, 0.1279], ["N", 0.6667, 0.1667, 0.1279], ["N", 0.8333, 0.5, 0.1279], ["N", 0.0, 0.8333, 0.1279], ["N", 1.0, 0.3333, 0.1279], ["Ga", 0.1667, 0.6667, 0.1708], ["Ga", 0.3333, 1.0, 0.1708], ["Ga", 0.1667, 0.1667, 0.1708], ["Ga", 0.3333, 0.5, 0.1708], ["Ga", 0.5, 0.8333, 0.1708], ["Ga", 0.5, 0.3333, 0.1708], ["Ga", 0.6667, 0.6667, 0.1708], ["Ga", 0.8333, 1.0, 0.1708], ["Ga", 0.6667, 0.1667, 0.1708], ["Ga", 0.8333, 0.5, 0.1708], ["Ga", 0.0, 0.8333, 0.1708], ["Ga", 1.0, 0.3333, 0.1708], ["N", 0.0, 0.5, 0.1848], ["N", 0.1667, 0.8333, 0.1848], ["N", 0.0, 0.0, 0.1848], ["N", 0.1667, 0.3333, 0.1848], ["N", 0.3333, 0.6667, 0.1848], ["N", 0.3333, 0.1667, 0.1848], ["N", 0.5, 0.5, 0.1848], ["N", 0.6667, 0.8333, 0.1848], ["N", 0.5, 0.0, 0.1848], ["N", 0.6667, 0.3333, 0.1848], ["N", 0.8333, 0.6667, 0.1848], ["N", 0.8333, 0.1667, 0.1848], ["Ga", 0.0, 0.5, 0.2277], ["Ga", 0.1667, 0.8333, 0.2277], ["Ga", 0.0, 0.0, 0.2277], ["Ga", 0.1667, 0.3333, 0.2277], ["Ga", 0.3333, 0.6667, 0.2277], ["Ga", 0.3333, 0.1667, 0.2277], ["Ga", 0.5, 0.5, 0.2277], ["Ga", 0.6667, 0.8333, 0.2277], ["Ga", 0.5, 0.0, 0.2277], ["Ga", 0.6667, 0.3333, 0.2277], ["Ga", 0.8333, 0.6667, 0.2277], ["Ga", 0.8333, 0.1667, 0.2277], ["N", 0.1667, 0.6667, 0.2417], ["N", 0.3333, 1.0, 0.2417], ["N", 0.1667, 0.1667, 0.2417], ["N", 0.3333, 0.5, 0.2417], ["N", 0.5, 0.8333, 0.2417], ["N", 0.5, 0.3333, 0.2417], ["N", 0.6667, 0.6667, 0.2417], ["N", 0.8333, 1.0, 0.2417], ["N", 0.6667, 0.1667, 0.2417], ["N", 0.8333, 0.5, 0.2417], ["N", 0.0, 0.8333, 0.2417], ["N", 1.0, 0.3333, 0.2417], ["H", 0.3333, 1.0, 0.2641], ["H", 0.1667, 0.1667, 0.2641], ["H", 0.3333, 0.5, 0.2641], ["H", 0.5, 0.8333, 0.2641], ["H", 0.6667, 0.6667, 0.2641], ["H", 0.6667, 0.1667, 0.2641], ["H", 0.8333, 0.5, 0.2641], ["H", 0.0, 0.8333, 0.2641], ["H", 1.0, 0.3333, 0.2641], ["O", 0.7104, 0.3956, 0.8601], ["O", 0.8603, 0.8361, 0.8093], ["O", 0.9861, 0.5145, 0.9581], ["Ga", 0.6567, 0.0399, 0.9397], ["O", 0.8509, 0.2102, 0.6528], ["O", 0.5302, 0.0679, 0.8559], ["O", 0.3621, 0.6721, 0.9591], ["O", 0.5369, 0.4994, 0.656], ["O", 0.4973, 0.8648, 0.7329], ["Ta", 0.3311, 0.326, 0.9337], ["O", 0.3191, 0.3433, 0.795], ["O", 0.1561, 0.288, 0.9595], ["Ga", 0.4427, 0.9638, 0.7579], ["Ta", 0.5062, 0.8521, 0.6843], ["O", 0.9845, 0.1993, 0.7941], ["O", 0.8381, 0.669, 0.6545], ["O", 0.8261, 0.8229, 0.6984], ["O", 0.0079, 0.819, 0.9101], ["Ga", 0.853, 0.9961, 0.6856], ["O", 0.2132, 0.1846, 0.9082], ["O", 0.8248, 0.49, 0.8012], ["Ga", 0.7194, 0.564, 0.7416], ["O", 0.1627, 0.8505, 0.6533], ["O", 0.2111, 0.0161, 0.8123], ["O", 0.5816, 0.1538, 0.7581], ["O", 0.7534, 0.4148, 0.7495], ["O", 0.5166, 0.2623, 0.8106], ["Ga", 0.298, 0.0028, 0.6775], ["Ga", 0.3248, 1.0, 0.9437], ["Ga", 0.8767, 0.503, 0.8427], ["O", 0.2558, 0.8826, 0.7543], ["O", 0.383, 0.5644, 0.7567], ["O", 0.6151, 0.6483, 0.9211], ["O", 0.1518, 0.5111, 0.704], ["Ga", 0.9908, 0.8341, 0.6801], ["Ga", 0.2692, 0.8807, 0.8146], ["O", 0.3171, 0.4823, 0.9194], ["Ga", 0.5271, 0.3429, 0.6789], ["O", 0.6695, 0.698, 0.7582], ["O", 0.8372, 0.1569, 0.9607], ["Ga", 0.5525, 0.2435, 0.8548], ["O", 0.1522, 0.9786, 0.7017], ["O", 0.3552, 0.6947, 0.896], ["Ga", 0.5423, 0.7318, 0.7412], ["O", 0.4074, 0.3517, 0.7073], ["Ga", 0.0156, 0.8538, 0.8279], ["O", 0.3791, 0.1709, 0.6569], ["O", 0.5658, 0.6252, 0.8209], ["Ga", 0.3227, 0.2035, 0.8158], ["O", 0.5332, 0.0086, 0.6527], ["Ga", 0.1884, 0.5032, 0.7446], ["O", 0.531, 0.6995, 0.7008], ["O", 0.732, 0.2076, 0.8089], ["Ta", 0.3478, 0.3294, 0.7452], ["Ga", 0.9325, 0.9172, 0.8924], ["O", 0.0063, 0.3684, 0.9088], ["Ga", 0.8528, 0.5235, 0.6783], ["O", 0.4879, 0.4578, 0.9625], ["Ga", 0.1803, 0.535, 0.9085], ["Ta", 0.6629, 0.5049, 0.934], ["O", 0.3379, 0.708, 0.6568], ["Ga", 0.7198, 0.2603, 0.727], ["O", 0.9202, 0.0662, 0.9089], ["O", 0.8986, 0.6999, 0.7555], ["O", 0.9749, 0.1749, 0.7022], ["Ga", 0.8583, 0.8485, 0.7675], ["O", 0.8083, 0.5066, 0.9131], ["O", 0.1409, 0.3439, 0.654], ["Ga", 0.6013, 0.0145, 0.8245], ["Ga", 0.9184, 0.2587, 0.8244], ["O", 0.1722, 0.8367, 0.9599], ["Ga", 0.6663, 0.6687, 0.6771], ["O", 0.9543, 0.6892, 0.8536], ["O", 0.6855, 0.3521, 0.6535], ["O", 0.8008, 0.9729, 0.751], ["O", 0.3717, 0.2173, 0.8563], ["O", 0.637, 0.8621, 0.9572], ["Ga", 0.1716, 0.9763, 0.7426], ["O", 0.848, 0.1307, 0.8538], ["O", 0.4951, 0.0226, 0.9596], ["Ga", 0.88, 0.197, 0.8903], ["O", 0.5572, 0.906, 0.9102], ["Ga", 0.1715, 0.6885, 0.6774], ["O", 0.691, 0.0122, 0.6918], ["O", 0.5742, 0.2031, 0.699], ["O", 0.091, 0.5454, 0.7681], ["O", 0.3421, 0.8727, 0.6935], ["O", 0.4998, 0.3622, 0.9132], ["Ta", 0.489, 0.7167, 0.9281], ["Ga", 0.4744, 0.5221, 0.7905], ["Ta", 0.019, 0.3437, 0.6817], ["O", 0.8298, 0.6563, 0.9593], ["O", 0.7024, 0.944, 0.8064], ["O", 0.6842, 0.3613, 0.9587], ["O", 0.9928, 0.4314, 0.8397], ["Ga", 0.2516, 0.0823, 0.882], ["O", 0.5415, 0.4356, 0.7631], ["Ga", 0.0989, 0.7661, 0.8806], ["O", 0.3175, 0.1569, 0.7518], ["Ta", 0.9554, 0.1518, 0.7549], ["O", 0.783, 0.826, 0.8681], ["O", 0.0123, 0.6808, 0.6954], ["Ta", 0.6713, 0.3107, 0.7868], ["Ga", 0.4303, 0.8837, 0.8777], ["O", 0.6967, 0.5284, 0.7008], ["O", 0.0788, 0.969, 0.8635], ["O", 0.9836, 0.9797, 0.9622], ["Ga", 0.6798, 0.1793, 0.6693], ["O", 0.3257, 0.9899, 0.9034], ["O", 0.4409, 0.9324, 0.7989], ["Ga", 0.9863, 0.1285, 0.9465], ["O", 0.1049, 0.653, 0.9094], ["O", 0.0192, 0.5164, 0.6549], ["Ga", 0.8509, 0.3761, 0.9321], ["O", 0.6325, 0.8064, 0.6542], ["Ta", 0.6831, 0.8101, 0.8342], ["Ga", 0.0041, 0.6927, 0.9397], ["O", 0.1632, 0.3171, 0.7436], ["O", 0.0863, 0.7585, 0.8044], ["O", 0.0347, 0.0046, 0.7569], ["O", 0.7388, 0.1984, 0.9137], ["O", 0.8518, 0.3615, 0.6954], ["O", 0.9697, 0.9788, 0.6562], ["O", 0.3288, 0.1604, 0.9592], ["Ga", 0.9861, 0.6212, 0.7771], ["O", 0.8586, 0.2425, 0.7459], ["O", 0.5404, 0.8434, 0.8501], ["O", 0.2606, 0.8356, 0.8555]]}, "structure_after_r2scan": {"lattice_angstrom": [[9.567, 5.524, 0.0], [-9.567, 5.524, 0.0], [0.0, 0.0, 45.625]], "sites_fractional": [["Ga", 0.0044, 0.5015, 0.6142], ["Ga", 0.1673, 0.8358, 0.6129], ["Ga", 0.9976, 0.9995, 0.6165], ["Ga", 0.1683, 0.3353, 0.6148], ["Ga", 0.3362, 0.6707, 0.6166], ["Ga", 0.3394, 0.1678, 0.6165], ["Ga", 0.5051, 0.5015, 0.6166], ["Ga", 0.6647, 0.8323, 0.6148], ["Ga", 0.5036, 0.9998, 0.6131], ["Ga", 0.6703, 0.3391, 0.613], ["Ga", 0.8362, 0.6687, 0.614], ["Ga", 0.8385, 0.1723, 0.6129], ["N", 0.1701, 0.6691, 0.6009], ["N", 0.3367, 0.0022, 0.6008], ["N", 0.1695, 0.1663, 0.6029], ["N", 0.3377, 0.5034, 0.6027], ["N", 0.4999, 0.8323, 0.6001], ["N", 0.5004, 0.3344, 0.6009], ["N", 0.6688, 0.6676, 0.6008], ["N", 0.8328, 0.0012, 0.6013], ["N", 0.6692, 0.1703, 0.6002], ["N", 0.8388, 0.5035, 0.6002], ["N", 0.0008, 0.8367, 0.6004], ["N", 0.0047, 0.3371, 0.5994], ["Ga", 0.1676, 0.6668, 0.5581], ["Ga", 0.334, 0.0009, 0.558], ["Ga", 0.167, 0.1662, 0.5591], ["Ga", 0.3345, 0.5011, 0.559], ["Ga", 0.4997, 0.8326, 0.5579], ["Ga", 0.4994, 0.3335, 0.5582], ["Ga", 0.6666, 0.6665, 0.5583], ["Ga", 0.8332, 0.9996, 0.5583], ["Ga", 0.667, 0.1672, 0.5576], ["Ga", 0.8345, 0.5008, 0.5577], ["Ga", 0.9997, 0.8339, 0.5579], ["Ga", 0.0008, 0.3342, 0.5574], ["N", 0.0, 0.5, 0.544], ["N", 0.1667, 0.8333, 0.544], ["N", 0.0, 0.0, 0.544], ["N", 0.1667, 0.3333, 0.544], ["N", 0.3333, 0.6667, 0.544], ["N", 0.3333, 0.1667, 0.544], ["N", 0.5, 0.5, 0.544], ["N", 0.6667, 0.8333, 0.544], ["N", 0.5, 0.0, 0.544], ["N", 0.6667, 0.3333, 0.544], ["N", 0.8333, 0.6667, 0.544], ["N", 0.8333, 0.1667, 0.544], ["Ga", 0.0, 0.5, 0.5011], ["Ga", 0.1667, 0.8333, 0.5011], ["Ga", 0.0, 0.0, 0.5011], ["Ga", 0.1667, 0.3333, 0.5011], ["Ga", 0.3333, 0.6667, 0.5011], ["Ga", 0.3333, 0.1667, 0.5011], ["Ga", 0.5, 0.5, 0.5011], ["Ga", 0.6667, 0.8333, 0.5011], ["Ga", 0.5, 0.0, 0.5011], ["Ga", 0.6667, 0.3333, 0.5011], ["Ga", 0.8333, 0.6667, 0.5011], ["Ga", 0.8333, 0.1667, 0.5011], ["N", 0.1667, 0.6667, 0.4871], ["N", 0.3333, 1.0, 0.4871], ["N", 0.1667, 0.1667, 0.4871], ["N", 0.3333, 0.5, 0.4871], ["N", 0.5, 0.8333, 0.4871], ["N", 0.5, 0.3333, 0.4871], ["N", 0.6667, 0.6667, 0.4871], ["N", 0.8333, 1.0, 0.4871], ["N", 0.6667, 0.1667, 0.4871], ["N", 0.8333, 0.5, 0.4871], ["N", 0.0, 0.8333, 0.4871], ["N", 1.0, 0.3333, 0.4871], ["Ga", 0.1667, 0.6667, 0.4442], ["Ga", 0.3333, 1.0, 0.4442], ["Ga", 0.1667, 0.1667, 0.4442], ["Ga", 0.3333, 0.5, 0.4442], ["Ga", 0.5, 0.8333, 0.4442], ["Ga", 0.5, 0.3333, 0.4442], ["Ga", 0.6667, 0.6667, 0.4442], ["Ga", 0.8333, 1.0, 0.4442], ["Ga", 0.6667, 0.1667, 0.4442], ["Ga", 0.8333, 0.5, 0.4442], ["Ga", 0.0, 0.8333, 0.4442], ["Ga", 1.0, 0.3333, 0.4442], ["N", 0.0, 0.5, 0.4302], ["N", 0.1667, 0.8333, 0.4302], ["N", 0.0, 0.0, 0.4302], ["N", 0.1667, 0.3333, 0.4302], ["N", 0.3333, 0.6667, 0.4302], ["N", 0.3333, 0.1667, 0.4302], ["N", 0.5, 0.5, 0.4302], ["N", 0.6667, 0.8333, 0.4302], ["N", 0.5, 0.0, 0.4302], ["N", 0.6667, 0.3333, 0.4302], ["N", 0.8333, 0.6667, 0.4302], ["N", 0.8333, 0.1667, 0.4302], ["Ga", 0.0, 0.5, 0.3873], ["Ga", 0.1667, 0.8333, 0.3873], ["Ga", 0.0, 0.0, 0.3873], ["Ga", 0.1667, 0.3333, 0.3873], ["Ga", 0.3333, 0.6667, 0.3873], ["Ga", 0.3333, 0.1667, 0.3873], ["Ga", 0.5, 0.5, 0.3873], ["Ga", 0.6667, 0.8333, 0.3873], ["Ga", 0.5, 0.0, 0.3873], ["Ga", 0.6667, 0.3333, 0.3873], ["Ga", 0.8333, 0.6667, 0.3873], ["Ga", 0.8333, 0.1667, 0.3873], ["N", 0.1667, 0.6667, 0.3732], ["N", 0.3333, 1.0, 0.3732], ["N", 0.1667, 0.1667, 0.3732], ["N", 0.3333, 0.5, 0.3732], ["N", 0.5, 0.8333, 0.3732], ["N", 0.5, 0.3333, 0.3732], ["N", 0.6667, 0.6667, 0.3732], ["N", 0.8333, 1.0, 0.3732], ["N", 0.6667, 0.1667, 0.3732], ["N", 0.8333, 0.5, 0.3732], ["N", 0.0, 0.8333, 0.3732], ["N", 1.0, 0.3333, 0.3732], ["H", 0.3333, 1.0, 0.3509], ["H", 0.1667, 0.1667, 0.3509], ["H", 0.3333, 0.5, 0.3509], ["H", 0.5, 0.8333, 0.3509], ["H", 0.6667, 0.6667, 0.3509], ["H", 0.6667, 0.1667, 0.3509], ["H", 0.8333, 0.5, 0.3509], ["H", 0.0, 0.8333, 0.3509], ["H", 1.0, 0.3333, 0.3509], ["Ga", 0.9955, 0.4993, 0.999], ["Ga", 0.1647, 0.8311, 0.0009], ["Ga", 0.998, 0.9939, 0.0012], ["Ga", 0.1637, 0.3277, 0.0002], ["Ga", 0.3342, 0.6665, 0.9996], ["Ga", 0.3312, 0.166, 0.0007], ["Ga", 0.4968, 0.4953, 0.0019], ["Ga", 0.6636, 0.8372, 0.9974], ["Ga", 0.4974, 0.0006, 0.0005], ["Ga", 0.6659, 0.3347, 0.9991], ["Ga", 0.8307, 0.6657, 0.9999], ["Ga", 0.8322, 0.1639, 0.0016], ["N", 0.1658, 0.6634, 0.0133], ["N", 0.3308, 0.9989, 0.0142], ["N", 0.1652, 0.1638, 0.0151], ["N", 0.3294, 0.4969, 0.0137], ["N", 0.498, 0.8344, 0.014], ["N", 0.4993, 0.3294, 0.015], ["N", 0.6633, 0.6689, 0.0126], ["N", 0.8295, 0.9961, 0.0146], ["N", 0.6661, 0.1676, 0.0136], ["N", 0.8311, 0.4995, 0.0145], ["N", 0.9978, 0.8278, 0.0148], ["N", 0.9996, 0.334, 0.0133], ["Ga", 0.1665, 0.6659, 0.0564], ["Ga", 0.3331, 0.0, 0.057], ["Ga", 0.1667, 0.1664, 0.0572], ["Ga", 0.3324, 0.4995, 0.0567], ["Ga", 0.5003, 0.8336, 0.0566], ["Ga", 0.5003, 0.3323, 0.0572], ["Ga", 0.6669, 0.6682, 0.0561], ["Ga", 0.8322, 0.9987, 0.0569], ["Ga", 0.6665, 0.1673, 0.0566], ["Ga", 0.833, 0.4999, 0.0567], ["Ga", 0.9996, 0.8324, 0.0571], ["Ga", 0.0003, 0.334, 0.0565], ["N", 0.0, 0.5, 0.071], ["N", 0.1667, 0.8333, 0.071], ["N", 0.0, 0.0, 0.071], ["N", 0.1667, 0.3333, 0.071], ["N", 0.3333, 0.6667, 0.071], ["N", 0.3333, 0.1667, 0.071], ["N", 0.5, 0.5, 0.071], ["N", 0.6667, 0.8333, 0.071], ["N", 0.5, 0.0, 0.071], ["N", 0.6667, 0.3333, 0.071], ["N", 0.8333, 0.6667, 0.071], ["N", 0.8333, 0.1667, 0.071], ["Ga", 0.0, 0.5, 0.1138], ["Ga", 0.1667, 0.8333, 0.1138], ["Ga", 0.0, 0.0, 0.1138], ["Ga", 0.1667, 0.3333, 0.1138], ["Ga", 0.3333, 0.6667, 0.1138], ["Ga", 0.3333, 0.1667, 0.1138], ["Ga", 0.5, 0.5, 0.1138], ["Ga", 0.6667, 0.8333, 0.1138], ["Ga", 0.5, 0.0, 0.1138], ["Ga", 0.6667, 0.3333, 0.1138], ["Ga", 0.8333, 0.6667, 0.1138], ["Ga", 0.8333, 0.1667, 0.1138], ["N", 0.1667, 0.6667, 0.1279], ["N", 0.3333, 1.0, 0.1279], ["N", 0.1667, 0.1667, 0.1279], ["N", 0.3333, 0.5, 0.1279], ["N", 0.5, 0.8333, 0.1279], ["N", 0.5, 0.3333, 0.1279], ["N", 0.6667, 0.6667, 0.1279], ["N", 0.8333, 1.0, 0.1279], ["N", 0.6667, 0.1667, 0.1279], ["N", 0.8333, 0.5, 0.1279], ["N", 0.0, 0.8333, 0.1279], ["N", 1.0, 0.3333, 0.1279], ["Ga", 0.1667, 0.6667, 0.1708], ["Ga", 0.3333, 1.0, 0.1708], ["Ga", 0.1667, 0.1667, 0.1708], ["Ga", 0.3333, 0.5, 0.1708], ["Ga", 0.5, 0.8333, 0.1708], ["Ga", 0.5, 0.3333, 0.1708], ["Ga", 0.6667, 0.6667, 0.1708], ["Ga", 0.8333, 1.0, 0.1708], ["Ga", 0.6667, 0.1667, 0.1708], ["Ga", 0.8333, 0.5, 0.1708], ["Ga", 0.0, 0.8333, 0.1708], ["Ga", 1.0, 0.3333, 0.1708], ["N", 0.0, 0.5, 0.1848], ["N", 0.1667, 0.8333, 0.1848], ["N", 0.0, 0.0, 0.1848], ["N", 0.1667, 0.3333, 0.1848], ["N", 0.3333, 0.6667, 0.1848], ["N", 0.3333, 0.1667, 0.1848], ["N", 0.5, 0.5, 0.1848], ["N", 0.6667, 0.8333, 0.1848], ["N", 0.5, 0.0, 0.1848], ["N", 0.6667, 0.3333, 0.1848], ["N", 0.8333, 0.6667, 0.1848], ["N", 0.8333, 0.1667, 0.1848], ["Ga", 0.0, 0.5, 0.2277], ["Ga", 0.1667, 0.8333, 0.2277], ["Ga", 0.0, 0.0, 0.2277], ["Ga", 0.1667, 0.3333, 0.2277], ["Ga", 0.3333, 0.6667, 0.2277], ["Ga", 0.3333, 0.1667, 0.2277], ["Ga", 0.5, 0.5, 0.2277], ["Ga", 0.6667, 0.8333, 0.2277], ["Ga", 0.5, 0.0, 0.2277], ["Ga", 0.6667, 0.3333, 0.2277], ["Ga", 0.8333, 0.6667, 0.2277], ["Ga", 0.8333, 0.1667, 0.2277], ["N", 0.1667, 0.6667, 0.2417], ["N", 0.3333, 1.0, 0.2417], ["N", 0.1667, 0.1667, 0.2417], ["N", 0.3333, 0.5, 0.2417], ["N", 0.5, 0.8333, 0.2417], ["N", 0.5, 0.3333, 0.2417], ["N", 0.6667, 0.6667, 0.2417], ["N", 0.8333, 1.0, 0.2417], ["N", 0.6667, 0.1667, 0.2417], ["N", 0.8333, 0.5, 0.2417], ["N", 0.0, 0.8333, 0.2417], ["N", 1.0, 0.3333, 0.2417], ["H", 0.3333, 1.0, 0.2641], ["H", 0.1667, 0.1667, 0.2641], ["H", 0.3333, 0.5, 0.2641], ["H", 0.5, 0.8333, 0.2641], ["H", 0.6667, 0.6667, 0.2641], ["H", 0.6667, 0.1667, 0.2641], ["H", 0.8333, 0.5, 0.2641], ["H", 0.0, 0.8333, 0.2641], ["H", 1.0, 0.3333, 0.2641], ["O", 0.6971, 0.397, 0.8596], ["O", 0.8541, 0.8261, 0.8098], ["O", 0.9835, 0.5121, 0.9585], ["Ga", 0.6544, 0.0374, 0.9396], ["O", 0.8483, 0.2024, 0.6531], ["O", 0.5275, 0.0634, 0.8566], ["O", 0.3613, 0.6705, 0.9596], ["O", 0.5343, 0.4938, 0.6563], ["O", 0.492, 0.854, 0.7332], ["Ta", 0.3294, 0.323, 0.934], ["O", 0.3173, 0.3349, 0.7952], ["O", 0.1559, 0.2881, 0.9598], ["Ga", 0.4383, 0.9544, 0.7584], ["Ta", 0.5055, 0.8466, 0.6851], ["O", 0.9789, 0.1916, 0.7946], ["O", 0.8371, 0.6632, 0.6547], ["O", 0.8248, 0.8161, 0.6987], ["O", 0.0048, 0.8156, 0.9101], ["Ga", 0.8507, 0.9884, 0.6856], ["O", 0.2091, 0.1825, 0.9086], ["O", 0.8163, 0.4826, 0.8013], ["Ga", 0.7168, 0.5538, 0.7418], ["O", 0.1616, 0.8449, 0.6535], ["O", 0.2029, 0.0051, 0.8126], ["O", 0.5762, 0.1447, 0.7581], ["O", 0.7511, 0.405, 0.7494], ["O", 0.5075, 0.2467, 0.8108], ["Ga", 0.2976, 0.998, 0.6778], ["Ga", 0.3233, 0.9982, 0.9438], ["Ga", 0.8664, 0.4977, 0.8431], ["O", 0.2507, 0.8721, 0.7552], ["O", 0.3791, 0.553, 0.7572], ["O", 0.6133, 0.6458, 0.9214], ["O", 0.1464, 0.4967, 0.7052], ["Ga", 0.989, 0.8271, 0.6802], ["Ga", 0.2624, 0.8704, 0.8146], ["O", 0.3174, 0.4821, 0.9201], ["Ga", 0.5248, 0.3378, 0.6794], ["O", 0.6633, 0.6849, 0.7585], ["O", 0.8358, 0.1549, 0.9608], ["Ga", 0.5453, 0.2371, 0.8552], ["O", 0.1502, 0.9699, 0.702], ["O", 0.3511, 0.6917, 0.8963], ["Ga", 0.5368, 0.7198, 0.7413], ["O", 0.4069, 0.3444, 0.7085], ["Ga", 0.0114, 0.8476, 0.8282], ["O", 0.3764, 0.1663, 0.6572], ["O", 0.561, 0.6178, 0.8214], ["Ga", 0.3157, 0.1924, 0.8161], ["O", 0.5322, 0.004, 0.6532], ["Ga", 0.1826, 0.489, 0.7457], ["O", 0.5293, 0.6921, 0.7008], ["O", 0.7258, 0.2017, 0.8092], ["Ta", 0.3445, 0.3189, 0.7463], ["Ga", 0.9274, 0.9129, 0.8926], ["O", 0.0052, 0.3654, 0.9092], ["Ga", 0.8513, 0.5156, 0.6785], ["O", 0.4872, 0.4564, 0.9626], ["Ga", 0.1785, 0.532, 0.9086], ["Ta", 0.6613, 0.5026, 0.9337], ["O", 0.3351, 0.7014, 0.6571], ["Ga", 0.7147, 0.2493, 0.7274], ["O", 0.9165, 0.0629, 0.9091], ["O", 0.8949, 0.6901, 0.7557], ["O", 0.973, 0.1656, 0.7023], ["Ga", 0.8524, 0.8366, 0.7681], ["O", 0.8074, 0.5031, 0.9133], ["O", 0.1381, 0.3365, 0.6542], ["Ga", 0.5963, 0.0076, 0.8249], ["Ga", 0.9114, 0.2533, 0.8244], ["O", 0.1706, 0.8356, 0.9601], ["Ga", 0.6653, 0.6622, 0.6773], ["O", 0.9491, 0.684, 0.8541], ["O", 0.684, 0.3474, 0.6537], ["O", 0.7947, 0.9604, 0.7521], ["O", 0.3635, 0.2092, 0.8565], ["O", 0.6358, 0.8604, 0.9573], ["Ga", 0.1666, 0.9656, 0.743], ["O", 0.8447, 0.1272, 0.8541], ["O", 0.4935, 0.0215, 0.9597], ["Ga", 0.8785, 0.1951, 0.8904], ["O", 0.5509, 0.9026, 0.9106], ["Ga", 0.1694, 0.6847, 0.6769], ["O", 0.6889, 0.0047, 0.6924], ["O", 0.5702, 0.1961, 0.6991], ["O", 0.083, 0.5307, 0.7689], ["O", 0.3407, 0.8672, 0.6938], ["O", 0.4974, 0.3588, 0.9134], ["Ta", 0.4857, 0.7133, 0.9284], ["Ga", 0.474, 0.5131, 0.791], ["Ta", 0.017, 0.3348, 0.6822], ["O", 0.8286, 0.6551, 0.9594], ["O", 0.6987, 0.9381, 0.8072], ["O", 0.6825, 0.3595, 0.9588], ["O", 0.9814, 0.4244, 0.8405], ["Ga", 0.2433, 0.0768, 0.8825], ["O", 0.5398, 0.4226, 0.7642], ["Ga", 0.0946, 0.7598, 0.8808], ["O", 0.312, 0.1457, 0.7526], ["Ta", 0.9498, 0.1396, 0.7556], ["O", 0.7765, 0.8201, 0.8689], ["O", 0.0103, 0.6732, 0.6956], ["Ta", 0.6637, 0.303, 0.7869], ["Ga", 0.4263, 0.8793, 0.8779], ["O", 0.6947, 0.5204, 0.7009], ["O", 0.0717, 0.9659, 0.8635], ["O", 0.9867, 0.9819, 0.9622], ["Ga", 0.6788, 0.1758, 0.6694], ["O", 0.3204, 0.9869, 0.9036], ["O", 0.4359, 0.9253, 0.7994], ["Ga", 0.9861, 0.1286, 0.9463], ["O", 0.1019, 0.6489, 0.9098], ["O", 0.0171, 0.5106, 0.6552], ["Ga", 0.8488, 0.3733, 0.9325], ["O", 0.6328, 0.8017, 0.6546], ["Ta", 0.6781, 0.803, 0.8347], ["Ga", 0.0026, 0.691, 0.9399], ["O", 0.1589, 0.3042, 0.7449], ["O", 0.0798, 0.7472, 0.8048], ["O", 0.0291, 0.9934, 0.7572], ["O", 0.7371, 0.1964, 0.9138], ["O", 0.8477, 0.3513, 0.6956], ["O", 0.9679, 0.9718, 0.6564], ["O", 0.3283, 0.1595, 0.9595], ["Ga", 0.9809, 0.6103, 0.7776], ["O", 0.8517, 0.2275, 0.7458], ["O", 0.5353, 0.8369, 0.8506], ["O", 0.2558, 0.8297, 0.8558]]}, "definitions": "The barrier for holes is the channel's valence edge less the insulator's, and that for electrons is the insulator's conduction edge less the channel's. By our own rule, the glass's valence edge passes over one filled level for every 20 anions, which in oxides usually puts it 0.2 to 0.7 eV under the highest, and with nitrogen can put it further. Its conduction edge passes over up to as many empty levels that are spread over fewer than ten atoms.", "run_times": ["r²SCAN and HSE06 on the channel's crystal (4 atoms): 11 s on 16 vCPUs (Intel Xeon).", "melt, quench and vibrations of the glass with PET-MAD, 6 runs (119 atoms): 1,304 to 4,100 s each on 4 vCPUs (AMD EPYC, Intel Xeon).", "r²SCAN relaxation of the glass in the DFT code, 6 runs (119 atoms): 457 to 924 s each on 16 vCPUs (AMD EPYC, Intel Xeon).", "levels of the glass in the DFT code, once with HSE06 and twice with dielectric-dependent PBE0, 6 runs (119 atoms): 410 to 1,255 s each on 16 vCPUs (AMD EPYC, Intel Xeon).", "melt and quench of the insulator on the channel with PET-MAD, 10 runs (296 atoms): 1,293 to 9,352 s each on 16 vCPUs (AMD EPYC).", "r²SCAN relaxation of the stack in the DFT code, 10 runs (386 atoms): 459 to 924 s each on 16 vCPUs (Intel Xeon)."]}